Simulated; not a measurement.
{"material": "amorphous SiO₂/largely crystalline HfO₂ with an oxide layer of 75% Ba and 25% Ag", "family": "dipole layers between amorphous silica and largely crystalline hafnia", "design": {"dopant": "Ba", "codopant": "Ag", "share": 25}, "added_cations_1e14_per_cm2": {"Ag": 1.81, "Ba": 5.44}, "method": "Learned potentials made this structure. NEP89 quenched the two films, and PET-MAD relaxed them, and then, with every mass set to 25 u, melted the middle of the stack at 5000 K, held it at 3200 K for 4.5 ps, cooled it to 1400 K in 9 ps and then to 100 K, and relaxed it. r²SCAN at 500 eV (PAW, Γ point, dipole correction) then relaxed it for up to 12 steps, towards 0.12 eV/Å. Atoms tagged 0 stayed where the potentials put them, and those tagged 2 moved as one body. The undoped stacks' and crystalline oxides' values were calculated beforehand in the DFT code, with the same PAW files. A threshold shift is the vacuum step of a blank, which is the same stack with a layer of HfO₂, less this stack's.", "check_against_measurements": "This method missed its check: for six elements, differences between mean shifts were 0.32 V off, where 0.25 was allowed and predicting no change gives 0.44. That supports a large change's direction, and not its size. The other quantities are unchecked. No measured shift was compared for Ag. No measured shift was compared for Ba.", "limits": "There is no silicon channel, gate metal or fixed charge, and the layer was put at the interface by hand. The potentials have no explicit long-range electrostatics. PET-MAD's energies favour large dipoles more than r²SCAN's do, so it probably exaggerates differences between layers. The slab's free faces can set its gap. The melt's height is fixed by an assumed volume for each oxide, which the added thickness mostly repeats.", "note": "This is one small glass. Its step scatters from glass to glass by 0.6 to 1.2 V, depending on the layer, so only the mean of many is a prediction. A state's shares are as the DFT code divides it among the atoms, and another division would give other shares.", "zero_of_the_shifts": "The blank only adds HfO₂ to HfO₂, which should shift nothing, yet its vacuum step lies 0.26 ± 0.05 V from that of the stack with no layer, for an unknown cause. So the zero of these shifts is unsure by about that much, and those from the blank were mostly more negative than the measured ones.", "threshold_shift_of_all_cells_V": {"mean": -1.365, "standard_error": 0.095, "cells": 126, "mean_from_the_stack_with_no_layer": -1.102}, "r2SCAN": {"vacuum_step_hafnia_less_silica_eV": -0.419, "slab_gap_eV": 3.596, "highest_filled_state_shares": {"O": 0.38, "Si": 0.01, "Hf": 0.01, "Ag": 0.59, "Ba": 0.01}, "lowest_empty_state_shares": {"O": 0.62, "Si": 0.14, "Hf": 0.02, "Ag": 0.12, "Ba": 0.1}, "threshold_shift_V": -0.857, "largest_force_left_eV_per_angstrom": 0.066, "dopants": {"Ag": {"effective_coordination_number": 2.18, "oxygen_bond_angstrom": 2.149, "share_of_its_oxygens_on_Si": 0.8, "share_of_its_oxygens_on_Hf": 0.2}, "Ba": {"effective_coordination_number": 5.83, "oxygen_bond_angstrom": 2.741, "share_of_its_oxygens_on_Si": 0.77, "share_of_its_oxygens_on_Hf": 0.42}}, "Si_O_Si_bridges": 40, "oxygens_on_one_Si": 16, "O_O_bonds": 0}, "structure_from_the_learned_potentials": {"cell_angstrom": [10.5, 10.5, 29.0], "elements": "O O O O O O Si O Si Si Si O O O O O Si Si Si O O O O O O Si Si Si O O O Si O O O O Si O O O O Si O O O O Si Si O O Si Si O O Si O O O O O Si Si Si Si O O O Si O O O Si O O Hf O O Hf Hf Hf O O O Hf O O O O Hf O O O Hf O O Hf O O O O Hf O Hf O O Hf O O O O O O Hf Hf Hf O Hf Hf O O O Hf Hf O Hf O O O Hf O Hf O O O O O O O O Hf Hf O O Hf O Ag Ba Ba O O O Ba Ag Ba O O Ba O Ba", "tags": "010001100100101110101101100111011110100001101111011100001100000110101010222211121121122122122121222111221222211122111111122211121211212121222211111111111111111", "positions_angstrom": [[2.609, 7.785, 8.064], [6.397, 6.482, 11.81], [5.663, 5.964, 8.281], [4.306, 8.141, 6.116], [8.296, 1.01, 5.952], [8.302, 8.408, 11.658], [7.48, 0.776, 14.038], [8.242, 5.737, 7.276], [5.286, 4.387, 8.215], [1.769, 0.303, 13.143], [10.488, 8.053, 6.23], [6.395, 3.799, 7.205], [3.585, 10.084, 10.339], [2.153, 3.563, 5.496], [5.582, 3.504, 9.522], [1.262, 9.755, 9.195], [10.038, 10.067, 15.256], [8.825, 5.439, 5.79], [1.269, 8.124, 8.96], [3.838, 4.085, 7.553], [5.16, 6.555, 14.471], [4.896, 6.761, 17.843], [0.274, 1.742, 5.786], [5.528, 1.171, 10.157], [4.881, 3.822, 14.36], [6.728, 1.001, 6.283], [0.624, 3.317, 6.03], [4.125, 5.307, 14.576], [7.802, 6.866, 9.544], [8.701, 0.02, 10.182], [6.477, 1.127, 7.91], [5.07, 10.166, 9.708], [1.538, 0.656, 11.497], [6.204, 9.34, 10.562], [2.385, 5.155, 18.346], [6.797, 8.0, 7.3], [1.181, 3.008, 9.049], [1.538, 8.068, 5.712], [9.853, 0.628, 7.98], [2.889, 5.972, 6.04], [6.051, 10.086, 5.859], [3.857, 5.454, 17.687], [2.265, 1.699, 9.118], [4.785, 4.361, 5.136], [2.362, 1.684, 13.724], [1.798, 4.111, 10.018], [2.122, 0.314, 10.023], [9.239, 1.298, 9.334], [9.567, 6.902, 5.492], [7.987, 2.364, 9.453], [7.667, 9.83, 11.221], [7.807, 6.849, 11.183], [9.976, 4.324, 5.46], [4.895, 9.647, 8.18], [7.15, 6.618, 8.093], [6.222, 2.207, 5.299], [5.32, 9.703, 18.218], [1.282, 7.435, 10.39], [7.487, 4.775, 5.027], [0.604, 3.731, 7.584], [3.409, 4.463, 6.019], [5.507, 8.925, 6.862], [6.265, 3.812, 5.585], [6.428, 2.116, 9.205], [3.037, 5.448, 13.373], [0.049, 7.833, 7.882], [8.39, 10.172, 14.842], [2.859, 7.511, 6.48], [0.25, 0.046, 13.798], [9.984, 9.557, 5.881], [7.528, 0.358, 12.449], [9.77, 0.587, 6.373], [8.83, 3.554, 21.959], [1.838, 8.805, 21.966], [7.081, 10.218, 22.445], [3.581, 1.159, 23.973], [0.087, 4.781, 20.299], [3.559, 0.61, 18.341], [1.762, 3.712, 19.788], [5.332, 2.306, 23.547], [10.361, 0.655, 16.431], [5.04, 4.368, 18.156], [3.586, 8.85, 23.924], [5.499, 2.262, 15.669], [6.884, 1.383, 16.881], [1.834, 6.083, 22.157], [7.084, 6.409, 23.969], [0.117, 10.036, 20.322], [7.082, 4.968, 22.443], [1.833, 3.555, 21.962], [7.651, 6.685, 16.513], [5.336, 3.552, 21.96], [3.582, 10.218, 22.448], [7.151, 7.413, 19.29], [8.832, 8.802, 21.963], [6.903, 5.687, 17.964], [0.084, 6.409, 23.971], [5.331, 0.831, 22.159], [7.083, 1.16, 23.969], [8.659, 4.551, 18.103], [8.521, 2.933, 16.476], [10.366, 8.511, 15.438], [8.832, 2.306, 23.544], [3.584, 3.6, 23.918], [3.439, 7.502, 19.88], [1.835, 7.554, 23.549], [1.833, 0.832, 22.158], [0.082, 1.16, 23.971], [3.585, 6.407, 23.969], [1.823, 9.867, 18.263], [0.037, 7.633, 19.342], [3.623, 4.24, 20.426], [0.083, 10.219, 22.447], [3.583, 4.968, 22.443], [8.805, 8.563, 19.839], [8.782, 9.978, 18.464], [5.456, 3.423, 19.935], [0.158, 0.747, 18.595], [7.02, 4.77, 20.196], [9.882, 4.057, 15.611], [4.031, 1.378, 16.555], [5.334, 7.555, 23.545], [1.833, 2.305, 23.547], [0.082, 8.851, 23.922], [5.206, 8.424, 19.756], [3.583, 10.018, 20.274], [5.081, 1.638, 19.161], [8.833, 0.83, 22.156], [1.802, 8.614, 19.869], [5.331, 8.803, 21.96], [7.073, 0.736, 18.782], [6.994, 9.835, 20.348], [5.334, 6.08, 22.154], [7.269, 2.241, 20.091], [7.08, 8.851, 23.919], [5.901, 0.673, 14.438], [7.083, 3.602, 23.921], [2.117, 2.004, 18.644], [0.08, 3.602, 23.918], [0.083, 4.97, 22.444], [8.834, 7.555, 23.548], [8.834, 6.082, 22.157], [0.118, 2.296, 19.977], [8.94, 3.468, 19.824], [10.406, 2.292, 9.816], [0.899, 2.878, 14.751], [0.011, 6.305, 16.954], [6.044, 8.618, 15.926], [8.961, 2.002, 18.245], [2.538, 9.396, 13.189], [8.987, 5.977, 11.871], [3.371, 3.233, 11.977], [0.108, 5.136, 10.807], [4.066, 7.563, 12.096], [7.894, 2.287, 14.464], [6.811, 3.953, 16.338], [0.316, 7.89, 12.777], [3.485, 5.283, 16.093], [7.425, 5.176, 14.03]]}, "structure_after_r2SCAN": {"cell_angstrom": [10.5, 10.5, 29.0], "elements": "O O O O O O Si O Si Si Si O O O O O Si Si Si O O O O O O Si Si Si O O O Si O O O O Si O O O O Si O O O O Si Si O O Si Si O O Si O O O O O Si Si Si Si O O O Si O O O Si O O Hf O O Hf Hf Hf O O O Hf O O O O Hf O O O Hf O O Hf O O O O Hf O Hf O O Hf O O O O O O Hf Hf Hf O Hf Hf O O O Hf Hf O Hf O O O Hf O Hf O O O O O O O O Hf Hf O O Hf O Ag Ba Ba O O O Ba Ag Ba O O Ba O Ba", "tags": "010001100100101110101101100111011110100001101111011100001100000110101010222211121121122122122121222111221222211122111111122211121211212121222211111111111111111", "positions_angstrom": [[2.609, 7.785, 8.064], [6.279, 6.481, 11.698], [5.663, 5.964, 8.281], [4.306, 8.141, 6.116], [8.296, 1.01, 5.952], [8.245, 8.351, 11.675], [7.154, 0.709, 13.808], [8.242, 5.737, 7.276], [5.286, 4.387, 8.215], [1.52, 0.096, 13.063], [10.488, 8.053, 6.23], [6.395, 3.799, 7.205], [3.55, 10.049, 10.321], [2.153, 3.563, 5.496], [5.595, 3.502, 9.516], [1.258, 9.738, 9.124], [9.647, 9.863, 14.992], [8.825, 5.439, 5.79], [1.262, 8.11, 8.952], [3.838, 4.085, 7.553], [4.802, 6.431, 14.239], [4.452, 6.468, 17.674], [0.274, 1.742, 5.786], [5.452, 1.162, 10.132], [4.395, 3.734, 14.177], [6.728, 1.001, 6.283], [0.624, 3.317, 6.03], [3.7, 5.252, 14.354], [7.817, 6.877, 9.524], [8.741, -0.088, 10.126], [6.477, 1.127, 7.91], [5.043, 10.147, 9.704], [1.452, 0.589, 11.436], [6.206, 9.291, 10.452], [1.871, 4.864, 18.034], [6.797, 8.0, 7.3], [1.15, 2.995, 9.038], [1.538, 8.068, 5.712], [9.853, 0.628, 7.98], [2.889, 5.972, 6.04], [6.051, 10.086, 5.859], [3.354, 5.211, 17.428], [2.239, 1.69, 9.122], [4.785, 4.361, 5.136], [2.065, 1.449, 13.748], [1.742, 4.134, 9.968], [2.092, 0.278, 9.988], [9.233, 1.25, 9.353], [9.567, 6.902, 5.492], [7.962, 2.289, 9.524], [7.658, 9.753, 11.137], [7.731, 6.826, 11.161], [9.976, 4.324, 5.46], [4.895, 9.647, 8.18], [7.15, 6.618, 8.093], [6.222, 2.207, 5.299], [4.841, 9.412, 17.886], [1.282, 7.404, 10.368], [7.487, 4.775, 5.027], [0.604, 3.731, 7.584], [3.409, 4.463, 6.019], [5.507, 8.925, 6.862], [6.265, 3.812, 5.585], [6.406, 2.092, 9.225], [2.623, 5.444, 13.147], [0.049, 7.833, 7.882], [8.008, 10.053, 14.606], [2.859, 7.511, 6.48], [-0.038, -0.224, 13.575], [9.984, 9.557, 5.881], [7.381, 0.383, 12.232], [9.77, 0.587, 6.373], [8.32, 3.232, 21.627], [1.327, 8.483, 21.634], [6.57, 9.897, 22.112], [3.07, 0.837, 23.641], [-0.409, 4.478, 19.968], [3.069, 0.295, 18.023], [1.26, 3.407, 19.472], [4.822, 1.984, 23.215], [9.98, 0.445, 16.16], [4.482, 4.035, 17.781], [3.076, 8.528, 23.592], [5.015, 2.09, 15.431], [6.41, 1.192, 16.584], [1.323, 5.761, 21.824], [6.573, 6.088, 23.636], [-0.403, 9.744, 19.988], [6.572, 4.646, 22.111], [1.323, 3.233, 21.63], [7.236, 6.424, 16.263], [4.825, 3.23, 21.628], [3.071, 9.896, 22.116], [6.672, 7.139, 18.99], [8.322, 8.481, 21.63], [6.419, 5.395, 17.671], [-0.426, 6.087, 23.639], [4.821, 0.509, 21.827], [6.572, 0.838, 23.637], [8.202, 4.286, 17.826], [8.092, 2.744, 16.248], [9.908, 8.3, 15.226], [8.321, 1.984, 23.212], [3.073, 3.279, 23.586], [2.909, 7.193, 19.547], [1.324, 7.232, 23.216], [1.322, 0.511, 21.826], [-0.428, 0.839, 23.639], [3.074, 6.086, 23.637], [1.334, 9.562, 17.938], [-0.472, 7.347, 19.052], [3.118, 3.954, 20.09], [-0.428, 9.898, 22.115], [3.072, 4.646, 22.111], [8.298, 8.299, 19.509], [8.254, 9.686, 18.1], [4.933, 3.128, 19.599], [-0.303, 0.47, 18.293], [6.488, 4.48, 19.834], [9.512, 3.843, 15.438], [3.594, 1.12, 16.279], [4.823, 7.233, 23.212], [1.322, 1.984, 23.214], [-0.429, 8.529, 23.59], [4.696, 8.1, 19.418], [3.085, 9.698, 19.938], [4.562, 1.328, 18.883], [8.322, 0.508, 21.824], [1.297, 8.316, 19.549], [4.82, 8.481, 21.628], [6.563, 0.451, 18.474], [6.495, 9.552, 20.021], [4.823, 5.758, 21.822], [6.758, 1.96, 19.76], [6.57, 8.53, 23.587], [5.548, 0.624, 14.092], [6.572, 3.281, 23.589], [1.623, 1.694, 18.338], [-0.431, 3.28, 23.586], [-0.428, 4.648, 22.112], [8.323, 7.233, 23.216], [8.323, 5.76, 21.825], [-0.367, 1.995, 19.69], [8.452, 3.159, 19.519], [10.386, 2.277, 9.813], [0.575, 2.638, 14.702], [-0.449, 6.052, 16.762], [5.788, 8.458, 15.648], [8.492, 1.716, 17.958], [2.324, 9.21, 13.091], [8.851, 5.867, 11.825], [3.008, 3.05, 11.984], [-0.015, 5.184, 10.624], [3.872, 7.457, 11.824], [7.59, 2.196, 14.238], [6.358, 3.76, 16.093], [0.34, 7.449, 12.907], [2.981, 5.268, 15.827], [7.081, 5.019, 13.833]]}, "run_times": ["melt and quench of 2 cells with the learned potential PET-MAD, 64 runs (159 atoms): 2,078 to 5,082 s each on 4 vCPUs (AMD EPYC, Intel Xeon).", "r²SCAN relaxation, 126 runs (159 atoms): 127 to 819 s each on 16 vCPUs (AMD EPYC, Intel Xeon).", "HSE06 single point, 4 runs (159 atoms): 568 to 1,014 s each on 16 vCPUs (AMD EPYC, Intel Xeon)."]}